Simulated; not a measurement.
{"formula": "RbNaNiAs2", "space_group": "Cmcm", "property": "relaxed structure and formation energy", "method": {"name": "r²SCAN", "program": "dft", "known_error": "On compounds other than oxides and halides in our tests, it missed measured formation enthalpies by 0.06 eV per atom and volumes by 1.6% on average. Its competing phases and elements may have used any of our builds. Put on one zero, their energies agreed within 0.13 meV per atom in nine of ten, but about one magnetic run in fifty ended in another state."}, "notes": ["A learned potential took the relaxation's first steps, and DFT finished it. No distortion of lower symmetry was looked for, except any that an order of spins or orbitals brings, so the crystal may be unstable against one.", "The hull is built from a list of measured and predicted phases of these elements, in the same method. Most of those were relaxed by a learned potential and then loosely by DFT, which in a few left the potential's cell as it was.", "In our tests the cohesive energies of 22 transition metals missed by 0.4 eV per atom on average, and a compound carries its elements' errors in proportion.", "Our list of phases has no other structure of this formula, so none was compared."], "caution": "Some of these results are doubtful; see the notes after them.", "values": {"formation_energy_eV_per_atom": -0.514, "energy_above_hull_meV_per_atom": 0, "cohesive_energy_eV_per_atom": 2.96, "band_gap_eV": 0.4, "gap_is_direct": false, "least_direct_gap_eV": 0.48, "density_g_per_cm3": 4.36, "volume_Å3_per_atom": 24.16, "magnetic_order": "none", "dimensions_of_bonding": 3, "is_polar": false, "nearest_neighbours_Å": {"Ni–As": 2.34, "Na–Ni": 2.91, "Rb–As": 3.51}, "neighbours": {"Rb": "8 As (2 at 3.51, 4 at 3.58 and 2 at 3.72 Å) and 4 Na (2 at 3.59 and 2 at 3.72 Å) [distorted RbAs₈ cube]", "Na": "2 Ni at 2.91 Å, 6 As (2 at 3.19 and 4 at 3.29 Å) and 4 Rb (2 at 3.59 and 2 at 3.72 Å)", "Ni": "4 As at 2.34 Å, 2 Ni at 2.84 Å and 2 Na at 2.91 Å", "As": "2 Ni at 2.34 Å, 1 As at 2.42 Å, 3 Na (1 at 3.19 and 2 at 3.29 Å) and 4 Rb (1 at 3.51, 2 at 3.58 and 1 at 3.72 Å)"}, "shortest_distances_of_other_pairs_Å": {"Rb–Ni": 3.91, "Rb–Rb": 3.91}, "lowest_mixture_of_other_formulas": [{"formula": "RbNi2As2", "space_group": "C2/m", "share_of_atoms": 0.5, "formation_energy_eV_per_atom": -0.458, "structure_is_from": "OQMD"}, {"formula": "Rb3Na2As4", "space_group": "C2/m", "share_of_atoms": 0.3, "formation_energy_eV_per_atom": -0.567, "structure_is_from": "OQMD"}, {"formula": "Na3As", "space_group": "P6_3/mmc", "share_of_atoms": 0.114, "formation_energy_eV_per_atom": -0.551, "structure_is_from": "the Materials Project"}, {"formula": "Na5As4", "space_group": "C2/m", "share_of_atoms": 0.086, "formation_energy_eV_per_atom": -0.527, "structure_is_from": "the Materials Project"}], "energy_above_that_mixture_meV_per_atom": -7}, "structure": {"cell": {"a": 6.769, "b": 12.556, "c": 5.686}, "sites": [["Rb", "4c", 0, 0.3928, 0.25], ["Na", "4c", 0, 0.7982, 0.25], ["Ni", "4a", 0, 0, 0], ["As", "8g", 0.1785, 0.1126, 0.25]], "relaxed_in": "r²SCAN", "before_relaxation": {"source": "a calculated one, made by putting other elements into a structure from the Materials Project or the Crystallography Open Database and relaxing it with the learned potential PET-OMat", "space_group": "Cmcm", "cell": {"a": 6.849, "b": 12.652, "c": 5.724}, "sites": [["Rb", "4c", 0, 0.3927, 0.25], ["Na", "4c", 0, 0.799, 0.25], ["Ni", "4a", 0, 0, 0], ["As", "8g", 0.1795, 0.1132, 0.25]]}}, "notes_on_the_results": {"notes": ["With a gap as narrow as this crystal's, r²SCAN can put the wrong valley lowest, as it does in Ge.", "Through its 6 As, Na shares edges with 6 Na and 4 Ni, and corners with 4 Ni. Through its 4 As, Ni shares edges with 4 Na and 2 Ni, and corners with 4 Na. That count leaves out Rb.", "The formation energy is relative to bcc Rb, bcc Na, ferromagnetic fcc Ni and black As (not its usual form).", "The relaxed crystal is itself among the listed phases, one from our own calculations.", "No moments survive from a start with parallel spins.", "The band gap is indirect, from the zone-boundary point k = (0, 1, 0) to a point near k = (0.48, 0, 0). The least direct gap lies at a point near k = (0.49, 0, 0). Here k is in the reciprocal axes of the conventional cell.", "In r²SCAN, a gap as narrow as this crystal's is often half the real one, or less."]}, "run_times": {"relaxation_and_ground_state": ["r²SCAN single point, 3 runs (10 atoms): from 11 s (48 k-points, spin-polarised) to 16 s (192 k-points) on 4 vCPUs (AMD EPYC), summing to 39 s.", "r²SCAN relaxation (10 atoms, 96 k-points, 5 steps): 7 s on 16 vCPUs (AMD EPYC).", "r²SCAN single point with band energies (10 atoms, 96 k-points, bands at 114 k-points): 11 s on 16 vCPUs (AMD EPYC).", "r²SCAN single point with band energies (10 atoms, 96 k-points, bands at 12 k-points): 13 s on 4 vCPUs (AMD EPYC).", "Together these used 8.3 vCPU-minutes."]}}